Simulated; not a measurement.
{"formula": "LiBO2", "space_group": "P2_1/c", "property": "relaxed structure and ground state", "method": {"name": "revPBE+D3", "program": "dft", "in_general": "The crystal is relaxed with density functional theory in a plane-wave PAW code, using revPBE+D3, with spin. That is revPBE, a GGA functional, with the D3(BJ) correction for dispersion forces. DFT starts from a learned potential's guess (PET-MAD or PET-OMat) where that lies near the starting structure, and from the starting structure too where the guess goes far. A few collinear magnetic orders are tried wherever a moment survives, and the relaxation keeps the starting symmetry unless such an order lowers it. All this is at 0 K, for perfectly ordered crystals, without zero-point energy, spin–orbit coupling or a Hubbard U."}, "structure": {"cell": {"a": 5.918, "b": 4.381, "c": 6.262, "beta": 117.51}, "sites": [["Li", "4e", 0.0718, 0.2094, 0.1637], ["B", "4e", 0.3766, 0.6752, 0.2302], ["O", "4e", 0.1481, 0.7244, 0.6909], ["O", "4e", 0.415, 0.145, 0.7408]], "relaxed_in": "revPBE+D3", "starting_structure": "a measured one from the Crystallography Open Database", "before_relaxation": {"space_group": "P2_1/c", "cell": {"a": 5.838, "b": 4.348, "c": 6.449, "beta": 115.12}, "sites": [["Li", "4e", 0.0678, 0.2131, 0.1563], ["B", "4e", 0.3767, 0.6735, 0.228], ["O", "4e", 0.1452, 0.7259, 0.6831], ["O", "4e", 0.4154, 0.145, 0.7408]]}}, "values": {"volume_Å3_per_atom": 9.0, "density_g_per_cm3": 2.3, "formation_energy_eV_per_atom": -2.339, "band_gap_eV": 6.11, "least_direct_gap_eV": 6.11, "magnetic_order": "none"}, "measured": ["Measured at an unlisted temperature: a = 5.838 Å, b = 4.348 Å, c = 6.449 Å and β = 115.12° (Zachariasen, Acta Crystallographica 17, 749, 1964; COD 2310701). The relaxed volume is 2.9% smaller. In the measured cell, the relaxed fractional coordinates put every atom within 0.05 Å of its measured place."], "notes_on_the_results": {"notes": ["Relaxed LiBO₂: space group P2_1/c, 16 atoms in the primitive cell, 9.00 Å³ per atom, 2.30 g/cm³", "Neighbours: Li has 5 O (4 at 1.92 to 1.99 and 1 at 2.51 Å). B has 3 O (1 at 1.33, 1 at 1.40 and 1 at 1.42 Å). O1 has 1 B at 1.33 Å and 4 Li (3 at 1.92 to 1.99 and 1 at 2.51 Å). O2 has 2 B at 1.40 and 1.42 Å (132° apart) and 1 Li at 1.96 Å. The shortest Li–Li distance is 2.58 Å and Li–B 2.63 Å.", "Formation energy: −2.339 eV per atom, from bcc Li (space group Im-3m), α-rhombohedral B (space group R-3m) and O₂ molecules.", "Magnetism: no moments survive from a start with parallel spins.", "Band gap (revPBE+D3): 6.11 eV, direct, at Γ."]}, "run_times": {"this_calculation": ["revPBE+D3 single point, 2 runs (16 atoms): 9 s (72 k-points, spin-polarised) and 9 s (294 k-points) on 4 vCPUs (Intel Xeon).", "revPBE+D3 relaxation (16 atoms, 72 k-points, 8 steps): 11 s on 4 vCPUs (Intel Xeon).", "revPBE+D3 single point with band energies, 2 runs (16 atoms, 72 k-points): 8 s (bands at 39 k-points) and 12 s (bands at 136 k-points) on 4 vCPUs (Intel Xeon).", "s-dftd3, D3 dispersion energies at several volumes (16 atoms): 1 s on 4 vCPUs (Intel Xeon).", "Together these used 3.3 vCPU-minutes."]}}